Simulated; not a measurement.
{"formula": "Sc6CoRh2", "space_group": "Fmmm", "property": "electric field gradients and quadrupole couplings", "method": {"name": "r²SCAN", "program": "dft", "known_error": "In our tests on 74 crystals, none a known magnet or with a U, 83 quadrupole couplings lay typically 10% from the measured ones, but small ones can be far off, and in four salts with nearly degenerate d orbitals Fe's Mössbauer splittings were mostly 1.6 to 3 times too large."}, "notes": ["The gradients are for atoms at rest. Vzz is the tensor's principal value of largest size. A coupling is the size of eQVzz/h, for the isotope's tabulated quadrupole moment Q (Stone, IAEA, INDC(NDS)-0833, 2021). A site's number counts its element's sites in the structure's order.", "The gradients are those of the magnetic state, whose order, uneven filling of the orbitals or slight distortion can give a site a gradient or an asymmetry that the structure's symmetry forbids. Where it makes a site's atoms differ, the largest is given. An NQR line leaves out the hyperfine field of that order, which would split it.", "The remaining notes are on the crystal's structure and ground state.", "r²SCAN puts the magnetic metals Cr, Fe and Co too low in energy beside many of their compounds, so one that has been made can seem unstable, most of all where that element is among its competing phases.", "r²SCAN can give a metal moments that are too large, or that the real one lacks, and can choose the wrong order."], "caution": "Some of these results are doubtful; see the notes after them.", "values": {"sites": {"Sc1": {"Vzz_1e21_V_per_m2": -0.4, "asymmetry": 0.13, "Vzz_axis": "along c", "isotope": "45Sc", "quadrupole_coupling_size_MHz": 2.14, "highest_NQR_line_MHz": 0.458}, "Sc2": {"Vzz_1e21_V_per_m2": 0.79, "asymmetry": 0.24, "Vzz_axis": "at 40° to its shortest bond (to Co)", "isotope": "45Sc", "quadrupole_coupling_size_MHz": 4.2, "highest_NQR_line_MHz": 0.894}, "Co": {"Vzz_1e21_V_per_m2": -1.1, "asymmetry": 0.23, "isotope": "59Co", "quadrupole_coupling_size_MHz": 11.2, "highest_NQR_line_MHz": 2.38}, "Rh": {"Vzz_1e21_V_per_m2": -0.58, "asymmetry": 0.73}}}, "structure": {"cell": {"a": 4.57, "b": 11.202, "c": 13.731}, "sites": [["Sc", "8h", 0, 0.3614, 0], ["Sc", "16m", 0, 0.1385, 0.1655], ["Co", "4a", 0, 0, 0], ["Rh", "8i", 0, 0, 0.3334]], "relaxed_in": "r²SCAN", "starting_structure": "a calculated one from the Alexandria database"}, "ground_state": {"method": "r²SCAN", "program": "dft", "energy_above_hull_meV_per_atom": 45, "magnetic_order": "ferromagnetic"}, "notes_on_the_results": {"notes": ["At Co and Rh, a coarser mesh of k-points may change the gradient by up to a quarter, or by 0.04 × 10²¹ V/m² where it is small."]}, "run_times": {"this_property": ["r²SCAN single point with electric field gradients, 2 runs (9 atoms, spin-polarised): 85 s (1,280 k-points) and 3.0 min (2,592 k-points) on 16 vCPUs (Intel Xeon)."]}}